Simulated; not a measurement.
{"formula": "Hf3N", "space_group": "R-3c", "property": "orbital make-up of the electronic states", "method": {"name": "r²SCAN, with Löwdin's projections of the states", "program": "our DFT code", "known_error": "In our tests on 61 crystals, our DFT code and VASP agreed within 0.05 eV on a centre and 1 point on a share nine times in ten, but another choice of orbitals often changes a share by 10 to 60% of itself, and typically moves a centre by 0.1 eV, or by 0.3 for an early metal's d and 0.7 for a metal's p."}, "notes": ["Our DFT code projects the states on free atoms' orbitals, made orthogonal by Löwdin's method, and our own script averages over energy, so counts and shares are approximate.", "A shell's centre is the mean energy of the middle 80% of its filled states, over all its element's atoms, and its marks are the means around their 10% and 90% points. Its count includes its share of the bonds, so a formally empty shell has one too.", "What a shell has below the lowest energy that is counted, as in the 2s bands of N, O and F, is left out, so its count can be short.", "Energies are from the Fermi level, and states are counted down to −12 eV. A shell may have gaps between its marks, so its centre is a mean and needn't be a level. Weight in a distant band can pull a mark far out, and the centre too.", "Densities of states are of both spins, and are converged to about 5%, except beside narrow peaks and in dips. Those at the Fermi level are averaged over about 0.1 eV, so beside a steep edge they take in its tail.", "The rest of the states lies in shells that aren't named, such as most elements' outer s, or in no orbital, as between the atoms. Most metals' empty p shells aren't projected on, so their neighbours' counts and shares take in part of that weight.", "These states are calculated without spin–orbit coupling, which would split Hf 5d."], "caution": "The crystal's structure or ground state is in some doubt; see the notes after the results.", "structure": {"cell": {"a": 5.561, "c": 15.535}, "sites": [["Hf", "18e", 0.3451, 0, 0.25], ["N", "6b", 0, 0, 0]], "relaxed_in": "r²SCAN", "starting_structure": "a calculated one, made by putting other elements into a structure from the Materials Project or the Crystallography Open Database and relaxing it with the learned potential PET-OMat"}, "values": {"filled_shells": {"Hf 5d": {"electrons_per_atom": 2.8, "centre_eV": -1.87, "lower_mark_eV": -5.5, "upper_mark_eV": -0.3}, "N 2p": {"electrons_per_atom": 4.1, "centre_eV": -5.06, "lower_mark_eV": -6.3, "upper_mark_eV": -2.8}}, "states_at_the_fermi_level_per_eV_per_atom": 0.66, "mean_states_per_eV_per_atom_in_ranges_from_the_fermi_level": {"−1.5 to 0 eV": 0.84, "−0.3 to 0 eV": 0.76, "0 to 0.3 eV": 0.47, "0 to 1.5 eV": 0.59}, "shares_at_the_fermi_level_percent": {"Hf 5d": 85, "N 2p": 5, "the rest": 10}, "states_at_the_fermi_level_per_eV_per_atom_of_its_element": {"Hf 5d": 0.75, "N 2p": 0.13}}, "ground_state": {"method": "r²SCAN", "program": "our DFT code", "energy_above_hull_meV_per_atom": 23, "magnetic_order": "none"}, "notes_on_the_results": {"notes": ["Within 1.5 eV of the Fermi level the density of states, per eV and atom and averaged over about 0.1 eV, is highest (1.20) at +1.10 eV. Within 1.5 eV of the Fermi level it is lowest (0.28) at +0.50 eV.", "The remaining notes are on the crystal's structure and ground state.", "The crystal lies 23 meV per atom above another structure of this formula, one from Alexandria in space group P6_322."]}, "run_times": {"this_property": ["Our DFT code, r²SCAN single point with density of states (8 atoms, 8×8×8 k-mesh, 14×14×14 k-mesh for the density of states): 22 s on 16 vCPUs (AMD EPYC)."]}}